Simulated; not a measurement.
{"formula": "C7H9NO2S", "space_group": "P1", "property": "orbital make-up of the electronic states", "method": {"name": "r²SCAN+rVV10, with Löwdin's projections of the states", "program": "our DFT code", "known_error": "In our tests on 61 crystals, our DFT code and VASP agreed within 0.05 eV on a centre and 1 point on a share nine times in ten, but another choice of orbitals often changes a share by 10 to 60% of itself, and typically moves a centre by 0.1 eV, or by 0.3 for an early metal's d and 0.7 for a metal's p."}, "notes": ["Our DFT code projects the states on free atoms' orbitals, made orthogonal by Löwdin's method, and our own script averages over energy, so counts and shares are approximate.", "A shell's centre is the mean energy of the middle 80% of its filled states, over all its element's atoms, and its marks are the means around their 10% and 90% points. Its count includes its share of the bonds, so a formally empty shell has one too.", "What a shell has below the lowest energy that is counted, as in the 2s bands of N, O and F, is left out, so its count can be short.", "Energies are from the valence-band top, and states are counted down to −12 eV. A shell may have gaps between its marks, so its centre is a mean and needn't be a level. Weight in a distant band can pull a mark far out, and the centre too.", "The shares of the highest filled and the lowest empty state are means over any states that are degenerate with them. Those within 0.3 eV can differ, since a flatter band nearby can outweigh that state.", "The rest of the states lies in shells that aren't named, such as most elements' outer s, or in no orbital, as between the atoms.", "The remaining notes are on the crystal's structure and ground state.", "In a crystal of molecules, the gap in r²SCAN+rVV10 was typically 35 to 45% narrower than by G₀W₀ in our tests."], "values": {"filled_shells": {"C 2p": {"electrons_per_atom": 2.9, "centre_eV": -3.94, "lower_mark_eV": -8.4, "upper_mark_eV": -0.4}, "H 1s": {"electrons_per_atom": 0.6, "centre_eV": -5.15, "lower_mark_eV": -9.3, "upper_mark_eV": -2.3}, "O 2p": {"electrons_per_atom": 4.8, "centre_eV": -3.0, "lower_mark_eV": -6.6, "upper_mark_eV": -1.4}, "N 2p": {"electrons_per_atom": 4.3, "centre_eV": -4.55, "lower_mark_eV": -8.7, "upper_mark_eV": -1.2}, "S 3p": {"electrons_per_atom": 1.5, "centre_eV": -6.85, "lower_mark_eV": -9.0, "upper_mark_eV": -3.9}}, "shares_within_0.3_eV_of_the_valence_band_top_percent": {"C 2p": 83, "O 2p": 8, "N 2p": 4, "H 1s": 4, "the rest": 1}, "shares_within_0.3_eV_of_the_conduction_band_bottom_percent": {"C 2p": 84, "H 1s": 3, "O 2p": 3, "S 3p": 3, "N 2p": 1, "the rest": 7}, "shares_of_the_highest_filled_state_percent": {"C 2p": 80, "O 2p": 9, "N 2p": 6, "H 1s": 5, "the rest": 1}, "shares_of_the_lowest_empty_state_percent": {"C 2p": 88, "H 1s": 1, "O 2p": 1, "S 3p": 1, "the rest": 9}}, "structure": {"cell": {"a": 4.992, "b": 8.16, "c": 9.66, "alpha": 102.98, "beta": 101.73, "gamma": 90.09}, "sites": [["C", "1a", 0, 0, 0], ["C", "1a", 0.0218, 0.0098, 0.1474], ["C", "1a", 0.0961, 0.4789, 0.9228], ["C", "1a", 0.1235, 0.4996, 0.0715], ["C", "1a", 0.2799, 0.3811, 0.8535], ["C", "1a", 0.3323, 0.4252, 0.1528], ["C", "1a", 0.3607, 0.452, 0.3137], ["C", "1a", 0.4893, 0.3055, 0.9315], ["C", "1a", 0.5138, 0.3281, 0.0806], ["C", "1a", 0.5967, 0.8133, 0.9467], ["C", "1a", 0.6213, 0.8253, 0.0941], ["C", "1a", 0.7885, 0.9007, 0.9004], ["C", "1a", 0.8343, 0.9222, 0.1967], ["C", "1a", 0.8579, 0.9304, 0.355], ["H", "1a", 0.0262, 0.0161, 0.4216], ["H", "1a", -0.0212, 0.5746, 0.1252], ["H", "1a", 0.1455, 0.069, 0.9626], ["H", "1a", 0.1873, 0.087, 0.2254], ["H", "1a", 0.1623, 0.4411, 0.3429], ["H", "1a", 0.3612, 0.7541, 0.6274], ["H", "1a", 0.3652, 0.9685, 0.6395], ["H", "1a", 0.4299, 0.7375, 0.869], ["H", "1a", 0.4944, 0.3621, 0.3575], ["H", "1a", 0.4484, 0.5784, 0.3698], ["H", "1a", 0.471, 0.7584, 0.1305], ["H", "1a", 0.6317, 0.2302, 0.8764], ["H", "1a", 0.6762, 0.268, 0.1412], ["H", "1a", 0.6691, 0.9716, 0.3902], ["H", "1a", 0.8301, 0.2562, 0.5998], ["H", "1a", 0.8547, 0.4668, 0.6052], ["H", "1a", 0.8921, 0.8061, 0.3788], ["H", "1a", 0.9325, 0.5376, 0.8618], ["O", "1a", 0.3773, 0.2046, 0.6106], ["O", "1a", 0.3874, 0.5128, 0.6482], ["O", "1a", 0.9052, 0.722, 0.6638], ["O", "1a", 0.9037, 0.0315, 0.6977], ["N", "1a", 0.4671, 0.86, 0.6252], ["N", "1a", 0.9424, 0.3533, 0.5855], ["S", "1a", 0.261, 0.3615, 0.6659], ["S", "1a", 0.7803, 0.8784, 0.7131]], "relaxed_in": "r²SCAN+rVV10", "starting_structure": "a measured one from the Crystallography Open Database"}, "ground_state": {"method": "r²SCAN+rVV10", "program": "our DFT code", "energy_above_hull_meV_per_atom": 191, "magnetic_order": "none"}, "notes_on_the_results": {"notes": ["The remaining notes are on the crystal's structure and ground state.", "Its volume ends 8% smaller than in the measured structure from which it began. The calculation leaves out thermal and zero-point expansion."]}, "run_times": {"this_property": ["Our DFT code, r²SCAN+rVV10 single point with density of states (40 atoms, 60 k-points, 504-point k-mesh for the density of states): 1.7 min on 16 vCPUs (AMD EPYC)."]}}